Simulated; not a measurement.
{"formula": "HgC4N2H4Br2", "space_group": "C2/m", "property": "Bader charges", "method": {"name": "r²SCAN+rVV10, with Bader's analysis of the density", "program": "our DFT code", "known_error": "In our tests on over 100 crystals, our DFT code's and VASP's mean charges of an element differed by 0.01 e in the median, and by about 0.3 e at most, in perchlorates, where our DFT code's match a calculation with all the electrons."}, "notes": ["A Bader charge is not an oxidation state: in a salt it's usually smaller, and in an alloy it also counts how the atoms share the space.", "Our own script averages the atoms' charges, and gives any maximum of the density on a bond between two like atoms of a non-metal or metalloid to those atoms.", "The values leave out spin–orbit coupling.", "The remaining notes are on the crystal's structure and ground state.", "The gap in r²SCAN+rVV10 is typically 20 to 30% too narrow, by our tests."], "caution": "The crystal's structure or ground state is in some doubt; see the notes after the results.", "structure": {"cell": {"a": 12.265, "b": 7.67, "c": 3.905, "beta": 94.79}, "sites": [["Hg", "2a", 0, 0, 0], ["C", "8j", 0.0881, 0.4094, 0.9233], ["N", "4g", 0, 0.3207, 0], ["H", "8j", 0.159, 0.3357, 0.859], ["Br", "4i", 0.1637, 0, 0.5308]], "relaxed_in": "r²SCAN+rVV10", "starting_structure": "a measured one from the Crystallography Open Database"}, "values": {"mean_charges_e": {"Hg": 0.86, "C": 0.56, "N": -1.29, "H": 0.13, "Br": -0.51}, "mean_basin_volumes_Å3": {"Hg": 20.1, "C": 10.0, "N": 14.0, "H": 5.8, "Br": 36.0}}, "ground_state": {"method": "r²SCAN+rVV10", "program": "our DFT code", "energy_above_hull_meV_per_atom": 249, "magnetic_order": "none"}, "notes_on_the_results": {"notes": ["The remaining notes are on the crystal's structure and ground state.", "Learned potentials relaxed some other structures of this formula and put them higher, and DFT didn't calculate them, so one may still be lower."]}, "run_times": {"this_property": ["Our DFT code, r²SCAN+rVV10 single point with Bader charges (13 atoms, 210 k-points): 9 s on 16 vCPUs (AMD EPYC)."]}}